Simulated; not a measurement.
{"formula": "Zn2MoO4(SeO3)", "space_group": "P2_1", "property": "a calculation that gave no result", "of": "the paramagnet's gap, local moments and mass enhancement, from its d electrons' repulsion", "method": {"name": "DFT+DMFT, starting from the crystal as relaxed in r²SCAN", "program": "Quantum ESPRESSO 7.5", "settings": {"double_counting": "following", "kelvin": 600, "anion_u": true}, "in_general": "Dynamical mean-field theory solves open d shells' density–density repulsion by quantum Monte Carlo, without magnetic order, spin–orbit coupling or correlations between atoms. It starts from DFT, with a fixed U lowering anions' p levels. U is from linear response (±0.5 eV), and J 70% of the atom's. Gaps are mostly within 1 eV of measurement (Fe₂O₃'s is nearly doubled), γ within about threefold. Some Mott insulators stay metallic. Its bands are r²SCAN's, or PBEsol's if that loop fails, lets a d count run away or loses a high spin. In our tests its gaps on r²SCAN's and PBEsol's bands differed by up to about 0.8 eV, either way. On r²SCAN's its γ was lower in 9 of 10 metals, typically by 15%, and so further below measurement in 8. On r²SCAN's bands over a third of the high-spin oxides of Mn, Fe and Co didn't settle, and so got no values. On PBEsol's, the fluoride MnF₂'s gap is 2 to 4 eV too narrow. Quantum ESPRESSO gives the bands and U. TRIQS gives the orbitals and lattice sums, and w2dynamics the Monte Carlo, which TRIQS repeats. Our own scripts run the loop, fit the self-energy, and derive gaps, masses and γ."}, "notes": ["Its times may leave out other runs that it had begun."], "structure": {"cell": {"a": 5.146, "b": 8.321, "c": 7.228, "beta": 98.66}, "sites": [["Zn", "2a", 0.0345, 0, 0.2726], ["Zn", "2a", 0.4394, 0.1767, 0.9853], ["Mo", "2a", 0.4272, 0.665, 0.4836], ["Se", "2a", 0.0391, 0.8783, 0.8854], ["O", "2a", 0.1664, 0.3426, 0.9512], ["O", "2a", 0.2043, 0.6993, 0.8799], ["O", "2a", 0.2206, 0.514, 0.5517], ["O", "2a", 0.2522, 0.846, 0.4498], ["O", "2a", 0.2594, 0.9773, 0.0489], ["O", "2a", 0.2946, 0.1869, 0.338], ["O", "2a", 0.478, 0.109, 0.7327]], "relaxed_in": "r²SCAN", "starting_structure": "a measured one from the Crystallography Open Database"}, "notes_on_the_results": {"notes": ["In PBEsol without spin, the d shell of Mo has under 0.25 states in the nearest 1.5 eV of the filled bands or of the empty ones. That is this method's cut-off, so it finds no open shell to correlate."]}, "run_times": {"this_calculation": ["Quantum ESPRESSO, PBEsol ground state with its orbital projections (22 atoms): 57 s on 16 vCPUs (AMD EPYC)."]}}